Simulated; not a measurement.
{"formula": "AgIO3", "space_group": "Pbca", "property": "relaxed structure and ground state", "method": {"name": "r²SCANh", "program": "dft", "in_general": "The crystal is relaxed with density functional theory in a plane-wave PAW code, using r²SCANh, a hybrid of r²SCAN with a tenth of exact exchange, with spin. DFT starts from a learned potential's guess (PET-MAD or PET-OMat) where that lies near the starting structure, and from the starting structure too where the guess goes far. A few collinear magnetic orders are tried wherever a moment survives, and the relaxation keeps the starting symmetry unless such an order lowers it. All this is at 0 K, for perfectly ordered crystals, without zero-point energy, spin–orbit coupling, a Hubbard U or long-range dispersion forces. Here r²SCAN relaxes each crystal first and searches its magnetic orders. r²SCANh then relaxes it again on a coarser k-mesh, and its energy is corrected to the usual mesh by the change that r²SCAN shows between the two. That leaves an error of about 2 meV per atom in an insulator, and up to 20 in a metal. Where both functionals give a crystal no moments and a gap of over 0.15 eV, and r²SCAN shows that the coarser mesh displaces its structure, that is corrected in the same way."}, "values": {"volume_Å3_per_atom": 15.66, "density_g_per_cm3": 6.0, "formation_energy_eV_per_atom": -0.294, "band_gap_eV": 3.67, "least_direct_gap_eV": 3.7, "magnetic_order": "none"}, "structure": {"cell": {"a": 5.536, "b": 7.489, "c": 15.113}, "sites": [["Ag", "8c", 0.2368, 0.1511, 0.2101], ["I", "8c", 0.2165, 0.5984, 0.9169], ["O", "8c", 0.0114, 0.5753, 0.0893], ["O", "8c", 0.0173, 0.7099, 0.4124], ["O", "8c", 0.1813, 0.0983, 0.8028]], "relaxed_in": "r²SCANh", "starting_structure": "a calculated one from the Materials Project", "before_relaxation": {"space_group": "Pca2_1", "cell": {"a": 15.531, "b": 7.364, "c": 5.798}, "sites": [["Ag", "4a", 0.2039, 0.096, 0], ["Ag", "4a", 0.2084, 0.6339, 0.0308], ["I", "4a", 0.0837, 0.8596, 0.5249], ["I", "4a", 0.0894, 0.3648, 0.4359], ["O", "4a", 0.0824, 0.1827, 0.216], ["O", "4a", 0.0825, 0.5629, 0.2411], ["O", "4a", 0.0895, 0.0592, 0.7165], ["O", "4a", 0.0985, 0.6749, 0.7354], ["O", "4a", 0.1958, 0.867, 0.4099], ["O", "4a", 0.2065, 0.3626, 0.4809]]}}, "notes_on_the_results": {"notes": ["Relaxed AgIO₃: space group Pbca, 40 atoms in the primitive cell, 15.66 Å³ per atom, 6.00 g/cm³", "The crystal began in space group Pca2_1 with 40 atoms in the primitive cell, and ended within 0.03 Å of this higher symmetry.", "Neighbours: Ag has 5 O (4 at 2.36 to 2.38 and 1 at 2.98 Å) and 2 Ag at 3.02 Å [1 more O at 3.10 Å]. I has 3 O (2 at 1.81 and 1 at 1.82 Å) [IO₃ trigonal pyramid]. O1 has 1 I at 1.81 Å and 1 Ag at 2.37 Å (I–O–Ag 128°). O2 has 1 I at 1.81 Å and 1 Ag at 2.37 Å (I–O–Ag 123°). O3 has 1 I at 1.82 Å and 3 Ag (1 at 2.36, 1 at 2.38 and 1 at 2.98 Å).", "The strongest bonds, judged by their lengths, form layers, and the shortest contact between those is I–O at 2.85 Å.", "DFT ends in this structure both from the starting structure and from a learned potential's guess. Those two relaxations were in r²SCAN, from whose result r²SCANh went on.", "Formation energy: −0.294 eV per atom, from fcc Ag (space group Fm-3m), solid I₂ (space group Cmce) and O₂ molecules.", "Magnetism: no moments.", "r²SCAN had relaxed the crystal to 15.67 Å³ per atom.", "The first relaxation, in r²SCAN, raised the starting structure's symmetry, so r²SCANh began with the higher symmetry.", "Band gap (r²SCANh): 3.67 eV, indirect, from a point near k = (0, 0.25, 0) to Γ. At their nearest, the two edges' k-points lie 0.21 Å⁻¹ apart. The least direct gap is 3.70 eV, at Γ. On this structure r²SCAN's gap is 2.82 eV, and its least direct gap is 2.83 eV. Here k is in the reciprocal axes of the conventional cell."]}, "run_times": {"this_calculation": ["The learned potential PET-MAD, first guess at the structure, which DFT may not use (40 atoms): 17 s on 4 vCPUs (AMD EPYC).", "r²SCAN single point, 3 runs (40 atoms): from 19 s (18 k-points, spin-polarised) to 24 s (64 k-points) on 16 vCPUs (AMD EPYC), summing to 65 s.", "r²SCAN single point (40 atoms, 8 k-points): 14 s on 4 vCPUs (AMD EPYC).", "r²SCAN relaxation, 5 runs (40 atoms): from 16 s (12 k-points, 5 steps) to 38 s (18 k-points, 10 steps) on 16 vCPUs (AMD EPYC), summing to 1.9 min.", "r²SCANh relaxation (40 atoms, 8 k-points, 6 steps): 3.0 min on 16 vCPUs (AMD EPYC).", "r²SCAN single point with band energies, 2 runs (40 atoms, 18 k-points): 17 s (bands at 11 k-points) and 57 s (bands at 36 k-points) on 16 vCPUs.", "r²SCANh single point with band energies (40 atoms, 18 k-points, bands at 1 k-point): 59 s on 32 vCPUs (AMD EPYC).", "Together these used 2.5 vCPU-hours."]}}